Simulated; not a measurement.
{"formula": "Ti3V4Mo2", "space_group": "C2/m", "property": "relaxed structure and formation energy", "method": {"name": "r²SCAN", "program": "dft", "known_error": "On magnetic metals in our tests, it missed measured formation enthalpies by 0.08 eV per atom and volumes by 2% on average. Its competing phases and elements may have used any of our builds. Put on one zero, their energies agreed within 0.13 meV per atom in nine of ten, but about one magnetic run in fifty ended in another state."}, "notes": ["A learned potential took the relaxation's first steps, and DFT finished it. No distortion of lower symmetry was looked for, except any that an order of spins or orbitals brings, so the crystal may be unstable against one.", "The hull is built from a list of measured and predicted phases of these elements, in the same method. Most of those were relaxed by a learned potential and then loosely by DFT, which in a few left the potential's cell as it was.", "In our tests the cohesive energies of 22 transition metals missed by 0.4 eV per atom on average, and a compound carries its elements' errors in proportion.", "The states at the Fermi level are averaged over about 0.1 eV.", "A label such as Ti1 counts that element's sites, in the structure's order.", "The formation energy is relative to ω-Ti (lower in r²SCAN than its usual form), bcc V and bcc Mo.", "Our list of phases has no other structure of this formula, so none was compared.", "r²SCAN can give a metal moments that are too large, or that the real one lacks, and can choose the wrong order."], "caution": "Some of these results are doubtful; see the notes after them.", "values": {"formation_energy_eV_per_atom": -0.037, "energy_above_hull_meV_per_atom": 32, "cohesive_energy_eV_per_atom": 4.93, "band_gap_eV": 0.0, "states_at_fermi_level_per_eV_per_atom": 1.08, "unenhanced_sommerfeld_coefficient_mJ_per_K2_per_mol_of_atoms": 2.54, "density_g_per_cm3": 6.57, "volume_Å3_per_atom": 15.14, "magnetic_order": "antiferromagnetic", "kind_of_order_is_decided_in_this_method": true, "net_moment_μB_per_formula_unit": 0.0, "dimensions_of_bonding": 3, "is_polar": false, "nearest_neighbours_Å": {"V–Mo": 2.57, "Ti–Mo": 2.68}, "neighbours": {"Ti1": "4 Mo at 2.69 Å, 8 V (4 at 2.81, 2 at 2.98 and 2 at 2.99 Å) and 2 Ti at 3.11 Å", "Ti2": "3 Mo (2 at 2.68 and 1 at 3.25 Å), 6 V at 2.76 to 3.08 Å and 5 Ti (2 at 2.85, 1 at 3.00 and 2 at 3.11 Å)", "V1": "3 Mo (2 at 2.61 and 1 at 3.14 Å), 4 V (2 at 2.67 and 2 at 3.11 Å) and 6 Ti at 2.76 to 3.08 Å", "V2": "4 Mo (2 at 2.57, 1 at 3.18 and 1 at 3.23 Å), 6 V (4 at 2.67 and 2 at 3.11 Å) and 4 Ti (2 at 2.81, 1 at 2.99 and 1 at 3.00 Å)", "Mo": "7 V (4 at 2.57 to 2.61 and 3 at 3.14 to 3.23 Å), 5 Ti (2 at 2.68, 2 at 2.69 and 1 at 3.25 Å) and 2 Mo at 3.11 Å"}, "lowest_mixture_of_other_formulas": [{"formula": "V3Mo2", "space_group": "R-3m", "share_of_atoms": 0.556, "formation_energy_eV_per_atom": -0.121, "structure_is_by_analogy": true}, {"formula": "Ti", "share_of_atoms": 0.278}, {"formula": "TiV2", "space_group": "I4/mmm", "share_of_atoms": 0.167, "formation_energy_eV_per_atom": -0.016, "structure_is_from": "Alexandria"}], "energy_above_that_mixture_meV_per_atom": 32}, "structure": {"cell": {"a": 9.824, "b": 3.115, "c": 9.416, "beta": 109}, "sites": [["Ti", "2a", 0, 0, 0], ["Ti", "4i", 0.3389, 0, 0.4384], ["V", "4i", 0.0069, 0, 0.3189], ["V", "4i", 0.3223, 0, 0.1147], ["Mo", "4i", 0.3306, 0, 0.7803]], "relaxed_in": "r²SCAN", "before_relaxation": {"source": "a calculated one from the Alexandria database", "space_group": "C2/m", "cell": {"a": 9.807, "b": 3.106, "c": 9.432, "beta": 108.69}, "sites": [["Ti", "2a", 0, 0, 0], ["Ti", "4i", 0.3417, 0, 0.4414], ["V", "4i", 0.0064, 0, 0.315], ["V", "4i", 0.3252, 0, 0.1155], ["Mo", "4i", 0.3317, 0, 0.7782]]}}, "notes_on_the_results": {"notes": ["The relaxed crystal is itself among the listed phases, one from Alexandria.", "In its magnetic order, a distortion strains the crystal by up to 0.3%, which is averaged out in the structure that is given."]}, "run_times": {"relaxation_and_ground_state": ["The learned potential PET-OMat, first guess at the structure, which DFT may not use (9 atoms): 7 s on 4 vCPUs (Intel Xeon).", "r²SCAN single point, 14 runs (9 atoms): from 12 s (240 k-points, light settings) to 52 s (240 k-points, spin-polarised, light settings) on 4 vCPUs, summing to 7.2 min.", "r²SCAN single point, 5 runs: from 10 s (9 atoms, 756 k-points) to 1.9 min (18 atoms, 400 k-points, spin-polarised) on 16 vCPUs (AMD EPYC), summing to 3.2 min.", "r²SCAN relaxation, 4 runs: from 15 s (9 atoms, 288 k-points, 6 steps) to 2.3 min (18 atoms, 144 k-points, spin-polarised, 7 steps) on 16 vCPUs (AMD EPYC), summing to 3.9 min.", "r²SCAN single point with band energies, 2 runs (18 atoms, 400 k-points, spin-polarised): 2.2 min (bands at 219 k-points) and 2.6 min (bands at 220 k-points) on 16 vCPUs (AMD EPYC).", "Together these used 3.7 vCPU-hours."]}}